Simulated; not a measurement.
{"formula": "TaFe6Al5", "space_group": "P2/m", "property": "orbital make-up of the electronic states", "method": {"name": "r²SCAN, with Löwdin's projections of the states", "program": "our DFT code", "known_error": "In our tests on 61 crystals, our DFT code and VASP agreed within 0.05 eV on a centre and 1 point on a share nine times in ten, but another choice of orbitals often changes a share by 10 to 60% of itself, and typically moves a centre by 0.1 eV, or by 0.3 for an early metal's d and 0.7 for a metal's p."}, "notes": ["Our DFT code projects the states on free atoms' orbitals, made orthogonal by Löwdin's method, and our own script averages over energy, so counts and shares are approximate.", "A shell's centre is the mean energy of the middle 80% of its filled states, over all its element's atoms, and its marks are the means around their 10% and 90% points. Its count includes its share of the bonds, so a formally empty shell has one too.", "Energies are from the Fermi level, and states are counted down to −12 eV, or −17 for Ta 5d and Al 3p. A shell may have gaps between its marks, so its centre is a mean and needn't be a level. Weight in a distant band can pull a mark far out, and the centre too.", "Densities of states are of both spins, and are converged to about 5%, except beside narrow peaks and in dips. Those at the Fermi level are averaged over about 0.1 eV, so beside a steep edge they take in its tail.", "The rest of the states lies in shells that aren't named, such as most elements' outer s, or in no orbital, as between the atoms. Most metals' empty p shells aren't projected on, so their neighbours' counts and shares take in part of that weight.", "These states are calculated without spin–orbit coupling, which would split Ta 5d.", "The remaining notes are on the crystal's structure and ground state.", "r²SCAN puts the magnetic metals Cr, Fe and Co too low in energy beside many of their compounds, so one that has been made can seem unstable, most of all where that element is among its competing phases.", "r²SCAN can give a metal moments that are too large, or that the real one lacks, and can choose the wrong order."], "structure": {"cell": {"a": 4.134, "b": 5.887, "c": 6.462, "beta": 106.21}, "sites": [["Ta", "1a", 0, 0, 0], ["Fe", "2j", 0.5, 0.2523, 0], ["Fe", "4o", 0.1412, 0.2531, 0.3493], ["Al", "1b", 0, 0.5, 0], ["Al", "2m", 0.3628, 0, 0.6758], ["Al", "2n", 0.3677, 0.5, 0.6799]], "relaxed_in": "r²SCAN", "starting_structure": "a calculated one from the Alexandria database"}, "values": {"filled_shells": {"Ta 5d": {"electrons_per_atom": 4.1, "centre_eV": -2.95, "lower_mark_eV": -5.5, "upper_mark_eV": -1.1}, "Fe 3d": {"electrons_per_atom": 7.0, "centre_eV": -2.21, "lower_mark_eV": -4.2, "upper_mark_eV": -0.7}, "Al 3p": {"electrons_per_atom": 2.4, "centre_eV": -4.0, "lower_mark_eV": -7.7, "upper_mark_eV": -1.3}}, "states_at_the_fermi_level_per_eV_per_atom": 0.51, "mean_states_per_eV_per_atom_in_ranges_from_the_fermi_level": {"−1.5 to 0 eV": 0.89, "−0.3 to 0 eV": 0.44, "0 to 0.3 eV": 0.56, "0 to 1.5 eV": 0.59}, "shares_at_the_fermi_level_percent": {"Fe 3d": 75, "Al 3p": 11, "Ta 5d": 4, "the rest": 10}, "states_at_the_fermi_level_per_eV_per_atom_of_its_element": {"Ta 5d": 0.26, "Fe 3d": 0.77, "Al 3p": 0.13}}, "ground_state": {"method": "r²SCAN", "program": "our DFT code", "energy_above_hull_meV_per_atom": 72, "magnetic_order": "antiferromagnetic"}, "notes_on_the_results": {"notes": ["Within 1.5 eV of the Fermi level the density of states, per eV and atom and averaged over about 0.1 eV, is highest (1.24) at −0.95 eV. Within 1.5 eV of the Fermi level it is lowest (0.38) at −0.15 eV.", "The remaining notes are on the crystal's structure and ground state.", "The crystal's relaxation began in space group Cmmm with 12 atoms in the primitive cell, and didn't keep that symmetry."]}, "run_times": {"this_property": ["Our DFT code, r²SCAN single point with density of states (24 atoms, 6×6×6 k-mesh, 1,100-point k-mesh for the density of states, spin-polarised): 2.2 min on 16 vCPUs (AMD EPYC)."]}}